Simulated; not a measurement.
{"formula": "Tl2PbZrS4", "space_group": "C2/c", "property": "spin–orbit splittings at the band edges", "method": {"name": "r²SCAN with spin–orbit coupling", "program": "dft", "known_error": "In our tests on 11 semiconductors with no atom heavier than tellurium, r²SCAN's split-off energies were typically 5% under the measured ones (in Carrier and Wei, arXiv:cond-mat/0403409), while its gaps are usually too narrow, and its spin splittings have had only one test against measurement (Sakano et al., arXiv:1205.3005)."}, "notes": ["The bands, and so the gap, were made self-consistent with spin–orbit coupling, with no atom moved.", "The crystal has an inversion, which with time reversal keeps every level twofold, so no band's spins are split.", "Coordinates of k are in the reciprocal axes of the conventional cell.", "The remaining notes are on the crystal's structure and ground state.", "Without spin–orbit coupling, the gap in r²SCAN+rVV10 of a compound of Pb, Bi or Po can be far wider than the real one, as it is in PbTe and Bi₂Te₃.", "With spin–orbit coupling a gap in r²SCAN+rVV10 is usually too narrow, so it needn't be nearer the real one than the gap without."], "values": {"r²SCAN_gap_without_the_coupling_eV": 1.16, "r²SCAN_gap_with_the_coupling_eV": 0.92, "valence_top_at": "zone-boundary point k = (1, 0, 0)", "conduction_bottom_at": "Γ", "valence_spin_splitting_meV": 0, "valence_spin_splitting_coefficient_α_eV_Å": 0, "conduction_spin_splitting_meV": 0, "conduction_spin_splitting_coefficient_α_eV_Å": 0}, "structure": {"cell": {"a": 15.431, "b": 8.226, "c": 6.776, "beta": 109.09}, "sites": [["Tl", "8f", 0.2492, 0.1257, 0.2324], ["Pb", "4e", 0, 0.8767, 0.25], ["Zr", "4e", 0, 0.3778, 0.25], ["S", "8f", 0.0971, 0.396, 0.0024], ["S", "8f", 0.107, 0.1606, 0.4651]], "relaxed_in": "r²SCAN+rVV10", "starting_structure": "a measured one from the Crystallography Open Database"}, "ground_state": {"method": "r²SCAN+rVV10", "program": "dft", "energy_above_hull_meV_per_atom": 0, "magnetic_order": "none"}, "notes_on_the_results": {"notes": ["Without the coupling, the conduction edge at Γ has three levels within 717 meV. With it, the second pair of levels there lies 726 meV higher than the first, and the third 918 meV higher. The closest fit to one threefold level has a split-off energy of 489 meV. That doesn't count as a value, since levels so far apart may be unrelated, and fit by chance.", "Without the coupling, the valence edge isn't a threefold level that lies clear of the other bands, so it gets no split-off energy."]}, "run_times": {"this_property": ["r²SCAN single point (16 atoms, 24 k-points): 10 s on 4 vCPUs (AMD EPYC).", "r²SCAN single point (16 atoms, 120 k-points): 13 s on 16 vCPUs (AMD EPYC).", "r²SCAN single point with band energies (16 atoms, 24 k-points, bands at 76 k-points): 10 s on 16 vCPUs (AMD EPYC).", "r²SCAN single point with band energies, 2 runs (16 atoms, 24 k-points): 10 s (bands at 11 k-points) and 15 s (bands at 22 k-points) on 4 vCPUs (AMD EPYC).", "r²SCAN+SOC single point with band energies (16 atoms, 24 k-points, with a search for the band edges over many further k-points): 24 s on 16 vCPUs (AMD EPYC).", "Together these used 15 vCPU-minutes."]}}